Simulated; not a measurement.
{"subject": "A step of wet etching: the Ge–S bond of Ge(OH)₃–SGeH₃, attacked in water by F⁻, with 3 further water molecules", "context": "The cluster is a free molecule that stands for one site of sulfur-passivated germanium, with no lattice to hold it. The etchant is met in ammonium fluoride and buffered HF. Clusters and etchants are crossed systematically, so this needn't be a workable etch, and one step's rate isn't a film's etch rate.", "cluster_smiles": "[OH][Ge:1]([OH])([OH])[S:2][GeH3]", "etchant_smiles": "[F-:3]", "numbered_atoms": "1 is the centre, 2 leaves it, and 3 or an atom like it attacks. Protons on N, O, S and halogens are free to move, so the names are of the starting forms.", "total_charge": -1, "method": {"search": "A learned potential (OrbMol-v2), with a correction for the solvent that we fitted to DFT, searched at random for the complexes, intermediates and saddles, with protons passing directly or by way of the other molecules. It kept only paths on which the named etchant breaks the named bond, though a water may bind the centre too, and which leave the cluster's other bonds whole. So an attack by another of the molecules, on another bond or on a capping group may be faster. Most of that search ran on a quicker network that we taught to copy the potential, which then refined the lowest. All structures are closed shells, so no path by way of radicals, or of the solid's own electrons and holes, was searched.", "structures_and_vibrations": "B3LYP-D4 in PySCF, in a C-PCM continuum of water with SMD's radii (but at least 2 Å for metals), then converged the lowest candidates, followed each saddle downhill to both its ends by relaxations in short steps, and gave the vibrations, by differences of its forces. Its basis is def2-SVP on H to F, and def2-TZVP on heavier atoms without the main groups' f functions, with diffuse functions on N, chalcogens and halogens. Every structure, vibration and energy here is from DFT or beyond. ", "energies": "Final energies are single points by PySCF, in the def2-TZVPD basis with density fitting, in SMD's continuum of water at 25 °C, with SMD18's radii for Br and I and at least 2 Å for each metal. Elements past Kr have def2's scalar-relativistic core potentials, and there is no other relativity, no spin–orbit coupling and no counterpoise correction. The second continuum is C-PCM, with 1.2 times the van der Waals radii (1.32 Å for H, and at least 2.4 Å for metals) and no surface tensions. The values in a vacuum are on the same structures. There most ions with two or more negative charges don't bind their last electrons, which only the basis holds in. CCSD(T) is a composite estimate of its basis limit in a vacuum, with ωB97M-V's solvation energy added: Hartree–Fock in quadruple zeta, MP2's correlation extrapolated from triple and quadruple zeta (both by PySCF), and Psi4's DLPNO-CCSD(T) less its local MP2 in triple zeta, with its normal cut-offs, but for a tight one on pairs and looser ones on triples. The bases are jun-cc-pV(n+d)Z for H, B to F and Al to Cl, cc-pwCVnZ for the d block, and aug-cc-pwCVnZ less its highest diffuse shell for the heavier p block, with core potentials from Cu on. The d block's outer cores and the heavier p block's d shells are correlated, and other cores are frozen. On 14 small reactions of ours, the local approximation was 0.014 eV (0.6% of their mean size) from canonical CCSD(T) on average, and at most 0.04 eV (3%), and bound every complex a little too weakly.", "charges_and_bond_orders": "Charges, Wiberg's bond orders (both in intrinsic atomic orbitals) and frontier levels are ωB97M-V's in SMD. Atoms are numbered by their lines in that point's own structure, and angles are in degrees.", "free_energies": "A free energy adds to each method's energy the zero-point and thermal terms of a rigid rotor and harmonic oscillator, with Grimme's free-rotor entropy for soft modes, at 1 mol/L. Each state is the lowest arrangement that was found for it, with no symmetry number or entropy of conformers, so values are for one bond. Changes of conformer and of hydrogen bonds, the moves of protons away from an intermediate's centre or within the reactants' and products' complexes, and a metal's uptake of water are all taken to be fast.", "barriers_and_rates": "The barrier is the largest rise in free energy along the path, from the separate reactants, their complex, or any intermediate that is reached before that rise's top. B3LYP-D4, with estimated thermal terms, judges which minima off the path are so reached. But where such a minimum seemed deep enough to raise the barrier, and its way in lay within about 30 kJ/mol of that top, ωB97M-V at 25 °C settles it for all methods. Every method's barrier is along the path that is lowest by ωB97M-V, which needn't be its own lowest. Rates are Eyring's, with no tunnelling or recrossing. The continuum is that of pure water at 25 °C at every temperature, which is a rough stand-in for a hot or concentrated bath, and its own entropy is counted in the energy. Bringing molecules together costs a gas's entropy here, so a barrier from the separate reactants probably grows too fast with temperature, by roughly 15 kJ/mol in 100 K, and these rates give no reliable activation energy."}, "known_errors": "These calculations missed their check against measurements, in every method. On 31 measured rates of molecules in water, ωB97M-V's barriers are 13 kJ/mol (17%) off on average, which is over a hundredfold in rate. It orders 49 of 53 clearly different pairs of molecules' rates rightly, but its differences are about as far off as the measured ones are large. Against 19 etch rates of Si, Ge and their compounds, each taken as one site's barrier, it's 27 kJ/mol (30%) off, and orders only 16 of 21 clear pairs rightly, so it doesn't predict selectivities. Its 22 activation energies are 30 kJ/mol (51%) too low on average. No molecule tested an oxidation, fluoride's attack on Si, or any bond of Si or Ge but Si–O, and nothing tested HfO₂, ZrO₂, a low-k film or any III–V compound but AlN. In our own tests, three new searches in place of the one, with an earlier and less thorough way of following them up, moved 102 barriers by 4 kJ/mol (6%) on average, 13 of them by over 10, and by at most 26. Converging and vibrating the structures again in a triple-zeta basis on every atom moved 21 smaller cases' barriers by 1.2 kJ/mol (1.4%) on average, and by at most 4. The forces leave out the grid's response. Adding it, on a finer grid, moved 34 structures' free energies by 0.3 kJ/mol on average (0.4% of a typical barrier), and by at most 3.", "separate_reactants": {"about": "The zero of every level is the cluster alone at 1 mol/L, and the etchant together with its waters at 1 mol/L, each in the continuum.", "cluster": {"centre": "Ge2", "centre's_charge": 1.52, "centre's_neighbours": [{"atoms": "Ge2–S5", "group": "S(Ge), which leaves", "length_ang": 2.2, "bond_order": 0.97, "charge": -0.47, "hydrogen_bonds_accepted": 0}, {"atoms": "Ge2–O1", "group": "OH", "length_ang": 1.785, "bond_order": 0.76, "charge": -0.87, "hydrogen_bonds_accepted": 0, "angle_from_the_leaving_atom": 116}, {"atoms": "Ge2–O3", "group": "OH", "length_ang": 1.785, "bond_order": 0.76, "charge": -0.87, "hydrogen_bonds_accepted": 0, "angle_from_the_leaving_atom": 117}, {"atoms": "Ge2–O4", "group": "OH", "length_ang": 1.79, "bond_order": 0.77, "charge": -0.87, "hydrogen_bonds_accepted": 0, "angle_from_the_leaving_atom": 103}], "highest_filled_eV": -9.666, "lowest_empty_eV": 0.459}, "etchant_with_its_waters": {"molecules": "F⁻ + 3 H₂O", "highest_filled_eV": -11.043, "imaginary_modes_counted_as_real_per_cm": ["44i"]}}, "mechanism": "associative: the centre takes a new group, and the bond breaks afterwards", "lowest_path_found": [{"point": "the reactants' complex", "molecules": "Ge₂H₆SO₃ + F⁻ + 3 H₂O", "free_energy_at_25_C_kJ_per_mol": {"ωB97M-V": 18.5, "PBE0-D3(BJ)": 14.9, "r²SCAN-D4": 9.2, "LC-ωPBE-D3(BJ)": 23.8, "ωB97M-V in C-PCM": 6.8}, "energy_without_thermal_terms_by_ωB97M-V_kJ_per_mol": -60.7, "centre": "Ge2", "centre's_charge": 1.49, "centre's_neighbours": [{"atoms": "Ge2–S5", "group": "S(Ge), which leaves", "length_ang": 2.202, "bond_order": 0.98, "charge": -0.47, "hydrogen_bonds_accepted": 0}, {"atoms": "Ge2–O1", "group": "OH", "length_ang": 1.786, "bond_order": 0.78, "charge": -0.91, "hydrogen_bonds_accepted": 0, "angle_from_the_leaving_atom": 106}, {"atoms": "Ge2–O3", "group": "OH", "length_ang": 1.782, "bond_order": 0.78, "charge": -0.92, "hydrogen_bonds_accepted": 0, "angle_from_the_leaving_atom": 111}, {"atoms": "Ge2–O4", "group": "OH", "length_ang": 1.79, "bond_order": 0.75, "charge": -0.9, "hydrogen_bonds_accepted": 0, "angle_from_the_leaving_atom": 109}]}, {"point": "saddle 1", "what": "Between the two ends of its descents, Ge2–F7 forms.", "unstable_mode_per_cm": "105i", "that_mode_mostly_changes": ["Ge2–F7"], "free_energy_at_25_C_kJ_per_mol": {"ωB97M-V": 36.3, "PBE0-D3(BJ)": 41.0, "r²SCAN-D4": 29.8, "LC-ωPBE-D3(BJ)": 45.7, "ωB97M-V in C-PCM": 26.2}, "energy_without_thermal_terms_by_ωB97M-V_kJ_per_mol": -42.3, "centre": "Ge2", "centre's_charge": 1.5, "centre's_neighbours": [{"atoms": "Ge2–S5", "group": "S(Ge), which leaves", "length_ang": 2.222, "bond_order": 0.93, "charge": -0.47, "hydrogen_bonds_accepted": 0}, {"atoms": "Ge2–O1", "group": "OH", "length_ang": 1.812, "bond_order": 0.7, "charge": -0.89, "hydrogen_bonds_accepted": 0, "angle_from_the_leaving_atom": 108}, {"atoms": "Ge2–O3", "group": "OH", "length_ang": 1.796, "bond_order": 0.74, "charge": -0.86, "hydrogen_bonds_accepted": 1, "angle_from_the_leaving_atom": 115}, {"atoms": "Ge2–O4", "group": "OH", "length_ang": 1.79, "bond_order": 0.75, "charge": -0.88, "hydrogen_bonds_accepted": 0, "angle_from_the_leaving_atom": 118}, {"atoms": "Ge2–F7", "group": "F", "length_ang": 2.475, "bond_order": 0.14, "charge": -0.69, "hydrogen_bonds_accepted": 2, "angle_from_the_leaving_atom": 80}]}, {"point": "intermediate 1", "what": "an adduct", "molecules": "Ge₂H₆SO₃F⁻ + 3 H₂O", "free_energy_at_25_C_kJ_per_mol": {"ωB97M-V": 17.3, "PBE0-D3(BJ)": 22.8, "r²SCAN-D4": 10.4, "LC-ωPBE-D3(BJ)": 28.8, "ωB97M-V in C-PCM": 0.2}, "energy_without_thermal_terms_by_ωB97M-V_kJ_per_mol": -62.8, "centre": "Ge2", "centre's_charge": 1.52, "centre's_neighbours": [{"atoms": "Ge2–S5", "group": "S(Ge), which leaves", "length_ang": 2.247, "bond_order": 0.89, "charge": -0.5, "hydrogen_bonds_accepted": 0}, {"atoms": "Ge2–O1", "group": "OH", "length_ang": 1.821, "bond_order": 0.69, "charge": -0.85, "hydrogen_bonds_accepted": 1, "angle_from_the_leaving_atom": 121}, {"atoms": "Ge2–O3", "group": "OH", "length_ang": 1.825, "bond_order": 0.68, "charge": -0.86, "hydrogen_bonds_accepted": 1, "angle_from_the_leaving_atom": 120}, {"atoms": "Ge2–O4", "group": "OH", "length_ang": 1.878, "bond_order": 0.58, "charge": -0.88, "hydrogen_bonds_accepted": 1, "angle_from_the_leaving_atom": 93}, {"atoms": "Ge2–F7", "group": "F", "length_ang": 1.915, "bond_order": 0.43, "charge": -0.65, "hydrogen_bonds_accepted": 0, "angle_from_the_leaving_atom": 93}]}, {"point": "saddle 2", "what": "Between the two ends of its descents, Ge2–S5 breaks.", "unstable_mode_per_cm": "53i", "that_mode_mostly_changes": ["Ge2–S5"], "free_energy_at_25_C_kJ_per_mol": {"ωB97M-V": 46.9, "PBE0-D3(BJ)": 44.5, "r²SCAN-D4": 37.7, "LC-ωPBE-D3(BJ)": 57.4, "ωB97M-V in C-PCM": 25.0}, "energy_without_thermal_terms_by_ωB97M-V_kJ_per_mol": -29.6, "centre": "Ge2", "centre's_charge": 1.78, "centre's_neighbours": [{"atoms": "Ge2–S5", "group": "S(Ge), which leaves", "length_ang": 3.202, "bond_order": 0.13, "charge": -0.82, "hydrogen_bonds_accepted": 3}, {"atoms": "Ge2–O1", "group": "OH", "length_ang": 1.773, "bond_order": 0.79, "charge": -0.87, "hydrogen_bonds_accepted": 0, "angle_from_the_leaving_atom": 73}, {"atoms": "Ge2–O3", "group": "OH", "length_ang": 1.781, "bond_order": 0.75, "charge": -0.85, "hydrogen_bonds_accepted": 1, "angle_from_the_leaving_atom": 74}, {"atoms": "Ge2–O4", "group": "OH", "length_ang": 1.754, "bond_order": 0.82, "charge": -0.88, "hydrogen_bonds_accepted": 0, "angle_from_the_leaving_atom": 92}, {"atoms": "Ge2–F7", "group": "F", "length_ang": 1.777, "bond_order": 0.59, "charge": -0.6, "hydrogen_bonds_accepted": 0, "angle_from_the_leaving_atom": 164}]}, {"point": "the products' complex", "molecules": "GeH₃O₃F + GeH₃S⁻ + 3 H₂O", "free_energy_at_25_C_kJ_per_mol": {"ωB97M-V": 38.7, "PBE0-D3(BJ)": 33.5, "r²SCAN-D4": 26.9, "LC-ωPBE-D3(BJ)": 44.7, "ωB97M-V in C-PCM": 17.4}, "energy_without_thermal_terms_by_ωB97M-V_kJ_per_mol": -35.5, "centre": "Ge2", "centre's_charge": 1.82, "centre's_neighbours": [{"atoms": "Ge2–S5", "group": "S(Ge), which leaves", "length_ang": 4.056, "bond_order": 0, "charge": -0.8, "hydrogen_bonds_accepted": 3}, {"atoms": "Ge2–O1", "group": "OH", "length_ang": 1.758, "bond_order": 0.82, "charge": -0.89, "hydrogen_bonds_accepted": 0}, {"atoms": "Ge2–O3", "group": "OH", "length_ang": 1.762, "bond_order": 0.8, "charge": -0.89, "hydrogen_bonds_accepted": 0}, {"atoms": "Ge2–O4", "group": "OH", "length_ang": 1.756, "bond_order": 0.82, "charge": -0.89, "hydrogen_bonds_accepted": 0}, {"atoms": "Ge2–F7", "group": "F", "length_ang": 1.769, "bond_order": 0.61, "charge": -0.59, "hydrogen_bonds_accepted": 0}]}], "barrier": {"at_25_C_kJ_per_mol": {"ωB97M-V": 46.9, "PBE0-D3(BJ)": 44.5, "r²SCAN-D4": 37.7, "LC-ωPBE-D3(BJ)": 57.4, "ωB97M-V in C-PCM": 26.2}, "range_over_the_methods_kJ_per_mol": 31.2, "that_range_as_percent_of_ωB97M-V's_barrier": 67, "by_ωB97M-V_it_runs": "from the separate reactants to saddle 2", "its_parts_by_ωB97M-V_kJ_per_mol": {"energy_in_a_vacuum": -153.8, "the_continuum": 124.2, "zero_point_energy": 14.3, "thermal_enthalpy": -5.8, "minus_T_times_entropy": 68.0}, "the_same_rise_by_the_structures'_B3LYP-D4_kJ_per_mol": 66.7}, "rates": [{"celsius": 25, "barrier_by_ωB97M-V_kJ_per_mol": 46.9, "log10_of_the_rate_per_second_with_1_mol_per_L_of_etchant": {"ωB97M-V": 4.6, "PBE0-D3(BJ)": 5.0, "r²SCAN-D4": 6.2, "LC-ωPBE-D3(BJ)": 2.7, "ωB97M-V in C-PCM": 8.2}, "log10_of_the_dilute_rate_constant_from_the_separate_reactants_by_ωB97M-V_L_per_mol_s": 4.6}, {"celsius": 80, "barrier_by_ωB97M-V_kJ_per_mol": 59.1, "log10_of_the_rate_per_second_with_1_mol_per_L_of_etchant": {"ωB97M-V": 4.1, "PBE0-D3(BJ)": 4.5, "r²SCAN-D4": 5.5, "LC-ωPBE-D3(BJ)": 2.6, "ωB97M-V in C-PCM": 7.2}}], "net_reaction": {"about": "That bond's reaction with the neutral reagent, between separate molecules in the continuum with no explicit water, each at 1 mol/L but for water, which is pure. Against eight measured equilibria, ωB97M-V's net reactions are 28 kJ/mol (109%) too favourable for the four in which HF replaces a borate's OH, and 6 (47%) off on average for the rest. Against the NBS tables (Wagman et al., J. Phys. Chem. Ref. Data 11, Suppl. 2, 1982), ωB97M-V in SMD hydrates a lone HF 14 kJ/mol (43%) too weakly, and a water 4 kJ/mol (16%) too strongly, which by itself makes the side with HF too high.", "smiles": "F + [OH][Ge]([OH])([OH])[S][GeH3] >> [OH][Ge]([OH])([OH])[F] + [SH][GeH3]", "free_energy_at_25_C_kJ_per_mol": {"ωB97M-V": -20.0, "PBE0-D3(BJ)": -11.8, "r²SCAN-D4": -21.0, "LC-ωPBE-D3(BJ)": -17.7, "CCSD(T)": -15.1, "ωB97M-V in C-PCM": -20.7}, "energy_without_thermal_terms_by_ωB97M-V_kJ_per_mol": -3.0}, "starts_in_the_search": 10407, "series": ["Ge(OH)₃ bound to a bridge or a halogen, in which what changes is the group that leaves", "Ge(OH)₃–SGeH₃ with each etchant"], "structures_ang": {"the separate cluster": ["O -0.268 1.751 0.794", "Ge 0.867 0.628 -0.005", "O 1.536 -0.147 1.457", "O 2.142 1.496 -0.912", "S -0.013 -0.709 -1.515", "Ge -1.829 -1.496 -0.367", "H -0.791 2.261 0.155", "H 2.178 -0.843 1.243", "H 2.699 2.042 -0.332", "H -1.344 -2.040 0.982", "H -2.348 -2.597 -1.298", "H -2.829 -0.345 -0.203"], "the reactants' complex": ["O -0.489 1.727 -1.451", "Ge 0.787 0.552 -1.023", "O 1.643 1.078 0.449", "O 0.091 -1.075 -0.761", "S 2.149 0.494 -2.752", "Ge 3.319 -1.405 -2.275", "F -0.053 1.177 2.384", "O -1.008 -1.106 1.749", "O -1.928 2.165 0.812", "O -3.451 -0.222 0.854", "H -1.050 1.935 -0.652", "H 1.012 1.133 1.232", "H -0.285 -1.163 0.152", "H 3.712 -1.375 -0.793", "H 2.443 -2.620 -2.610", "H 4.536 -1.304 -3.204", "H -0.614 -0.248 2.099", "H -0.812 -1.792 2.404", "H -1.234 1.859 1.455", "H -2.565 1.418 0.789", "H -3.567 -0.562 -0.046", "H -2.635 -0.666 1.189"], "saddle 1": ["O -1.315 -2.255 0.484", "Ge -0.655 -0.650 -0.035", "O 0.841 -0.593 0.958", "O -0.445 -1.121 -1.749", "S -2.162 0.915 0.432", "Ge -3.794 -0.311 1.428", "F 0.388 1.310 -1.130", "O 3.086 -1.395 -0.586", "O 2.621 0.742 -2.355", "O 1.619 2.084 0.989", "H -1.320 -2.349 1.449", "H 1.160 0.331 1.095", "H -0.098 -0.334 -2.204", "H -4.805 0.768 1.846", "H -4.406 -1.286 0.412", "H -3.223 -1.048 2.648", "H 2.321 -1.219 0.002", "H 3.020 -0.672 -1.249", "H 3.228 1.484 -2.216", "H 1.775 1.008 -1.900", "H 1.123 1.965 0.132", "H 1.043 2.625 1.548"], "intermediate 1": ["O -1.295 0.779 0.022", "Ge 0.378 0.293 -0.507", "O 1.619 -0.147 0.758", "O -0.233 -1.481 -0.595", "S 0.966 0.336 -2.676", "Ge 1.995 2.329 -2.942", "F 0.887 2.120 -0.240", "O 0.402 -0.986 3.150", "O -2.143 -2.864 0.711", "O -2.246 -0.551 2.267", "H -1.312 1.741 0.147", "H 2.130 0.647 0.984", "H 0.492 -2.089 -0.804", "H 1.002 3.490 -2.786", "H 3.190 2.459 -1.988", "H 2.491 2.254 -4.401", "H -0.545 -0.844 2.930", "H 0.868 -0.717 2.327", "H -1.456 -2.366 0.191", "H -2.886 -2.980 0.101", "H -1.945 0.007 1.512", "H -2.360 -1.430 1.840"], "saddle 2": ["O 1.302 -2.837 -1.349", "Ge 1.571 -1.089 -1.232", "O 2.136 -0.413 0.317", "O 0.433 -0.152 -2.183", "S -0.666 -1.830 0.936", "Ge -2.385 -1.086 -0.235", "F 3.086 -0.973 -2.154", "O -0.619 0.928 2.619", "O 1.224 2.237 1.024", "O -0.247 2.262 -1.265", "H 0.568 -3.032 -0.726", "H 1.432 -0.634 0.964", "H 0.206 0.749 -1.808", "H -3.717 -1.522 0.428", "H -2.379 -1.645 -1.677", "H -2.404 0.460 -0.322", "H -0.314 0.730 3.518", "H -0.650 0.047 2.166", "H 0.585 1.830 1.658", "H 1.761 1.474 0.733", "H -1.176 2.162 -1.003", "H 0.251 2.335 -0.409"], "the products' complex": ["O 1.728 -2.465 0.086", "Ge 1.885 -0.827 -0.532", "O 1.756 0.459 0.665", "O 0.889 -0.627 -1.965", "S -1.132 0.412 1.879", "Ge -2.232 -0.568 0.229", "F 3.568 -0.707 -1.062", "O 0.436 -2.342 2.449", "O -0.637 2.971 0.000", "O 0.240 1.931 -2.371", "H 1.253 -2.474 0.965", "H 0.832 0.481 1.055", "H 0.662 0.335 -2.129", "H -3.711 -0.811 0.627", "H -1.618 -1.942 -0.131", "H -2.234 0.299 -1.053", "H -0.088 -1.505 2.349", "H -0.230 -3.039 2.553", "H -1.488 3.425 -0.105", "H -0.826 2.221 0.619", "H -0.075 2.324 -1.517", "H 1.023 2.448 -2.613"]}, "run_times": ["search by a learned potential (OrbMol-v2) plus a model of solvation, 3 runs (10 to 22 atoms): 49 to 1,071 s each on 16 vCPUs (AMD EPYC, Intel Xeon).", "convergence of saddles, with the descents to their ends, by B3LYP-D4 in C-PCM water, in PySCF, 2 runs (22 atoms): 560 to 874 s each on 8 vCPUs (AMD EPYC, Intel Xeon).", "relaxation of the lowest candidates by B3LYP-D4 in C-PCM water, in PySCF, 3 runs (22 atoms): 336 to 538 s each on 8 vCPUs (AMD EPYC).", "vibrations by B3LYP-D4 in C-PCM water, in PySCF, 6 runs (12 to 22 atoms): 142 to 801 s each on 16 vCPUs (AMD EPYC, Intel Xeon).", "relaxation of the lowest candidates by B3LYP-D4 in C-PCM water, in PySCF, 5 runs (2 to 12 atoms): 12 to 239 s each on 4 vCPUs (AMD EPYC, Intel Xeon).", "vibrations by B3LYP-D4 in C-PCM water, in PySCF, 4 runs (2 to 10 atoms): 7 to 103 s each on 4 vCPUs (AMD EPYC, Intel Xeon).", "search by a learned potential (OrbMol-v2) plus a model of solvation, 3 runs (2 to 8 atoms): 11 to 182 s each on 4 vCPUs (AMD EPYC).", "def2-TZVPD single points in PySCF, in four functionals in SMD water, and in ωB97M-V also in C-PCM and a vacuum, 10 runs (2 to 22 atoms): 11 to 961 s each on 4 vCPUs (AMD EPYC, Intel Xeon)."]}